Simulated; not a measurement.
{"formula": "Zr2MnOs3", "space_group": "R-3m", "property": "relaxed structure and formation energy", "method": {"name": "r²SCAN", "program": "our DFT code", "known_error": "On magnetic metals in our tests, it missed measured formation enthalpies by 0.08 eV per atom and volumes by 2% on average. Its competing phases and elements may have used any of our builds. Put on one zero, their energies agreed within 0.13 meV per atom in nine of ten, but about one magnetic run in fifty ended in another state."}, "notes": ["A learned potential took the relaxation's first steps, and DFT finished it. No distortion of lower symmetry was looked for, except any that an order of spins or orbitals brings, so the crystal may be unstable against one.", "The values with spin–orbit coupling rest on a further run, with no atom moved and the spins started along c. All the others leave it out. In our tests on six compounds, our DFT code and VASP differed by 0.01 eV per atom on average in the coupling's effect on the formation energy.", "The hull is built from a list of measured and predicted phases of these elements, in the same method. Most of those were relaxed by a learned potential and then loosely by DFT, which in a few left the potential's cell as it was.", "In our tests the cohesive energies of 22 transition metals missed by 0.4 eV per atom on average, and a compound carries its elements' errors in proportion.", "The states at the Fermi level are averaged over about 0.1 eV.", "The formation energy is relative to ω-Zr (lower in r²SCAN than its usual form), antiferromagnetic δ-Mn (lower in r²SCAN than its usual form) and hcp Os.", "r²SCAN can give a metal moments that are too large, or that the real one lacks, and can choose the wrong order."], "values": {"formation_energy_eV_per_atom": -0.43, "energy_above_hull_meV_per_atom": 24, "cohesive_energy_eV_per_atom": 6.93, "band_gap_eV": 0.0, "states_at_fermi_level_per_eV_per_atom": 0.68, "unenhanced_sommerfeld_coefficient_mJ_per_K2_per_mol_of_atoms": 1.6, "density_g_per_cm3": 13.57, "volume_Å3_per_atom": 16.48, "magnetic_order": "ferromagnetic", "kind_of_order_is_decided_in_this_method": true, "net_moment_μB_per_formula_unit": 2.31, "formation_energy_with_spin_orbit_eV_per_atom": -0.452, "band_gap_with_spin_orbit_eV": 0.0, "states_at_fermi_level_with_spin_orbit_per_eV_per_atom": 0.69, "dimensions_of_bonding": 3, "is_polar": false, "nearest_neighbours_Å": {"Mn–Os": 2.56, "Zr–Os": 3.0}, "neighbours": {"Zr": "9 Os (3 at 3.00 and 6 at 3.05 Å), 3 Mn at 3.08 Å and 4 Zr (1 at 3.08 and 3 at 3.21 Å)", "Mn": "6 Os at 2.56 Å and 6 Zr at 3.08 Å [icosahedron]", "Os": "2 Mn at 2.56 Å, 4 Os at 2.63 Å and 6 Zr (2 at 3.00 and 4 at 3.05 Å) [icosahedron]"}, "lowest_mixture_of_other_formulas": [{"formula": "ZrOs", "space_group": "Pm-3m", "share_of_atoms": 0.556, "formation_energy_eV_per_atom": -0.625, "structure_is_from": "the Materials Project"}, {"formula": "Mn3Os2", "space_group": "P4_132", "share_of_atoms": 0.278, "formation_energy_eV_per_atom": -0.129, "structure_is_from": "our own calculations"}, {"formula": "ZrOs2", "space_group": "P6_3/mmc", "share_of_atoms": 0.167, "formation_energy_eV_per_atom": -0.427, "structure_is_from": "the Materials Project"}], "energy_above_that_mixture_meV_per_atom": 24}, "structure": {"cell": {"a": 5.262, "c": 12.374}, "sites": [["Zr", "6c", 0, 0, 0.3754], ["Mn", "3a", 0, 0, 0], ["Os", "9d", 0.5, 0, 0.5]], "relaxed_in": "r²SCAN", "before_relaxation": {"source": "a calculated one, made by putting other elements into a structure from the Materials Project or the Crystallography Open Database and relaxing it with the learned potential PET-OMat", "space_group": "R-3m", "cell": {"a": 5.274, "c": 12.368}, "sites": [["Zr", "6c", 0, 0, 0.3749], ["Mn", "3a", 0, 0, 0], ["Os", "9d", 0.5, 0, 0.5]]}}, "notes_on_the_results": {"notes": ["Another structure of this formula, one from OQMD in space group P6_3/mmc, lies 8 meV per atom above the crystal."]}, "run_times": {"relaxation_and_ground_state": ["Our DFT code, r²SCAN single point, 7 runs (spin-polarised): from 3 s (6 atoms, 98 k-points) to 11 s (6 atoms, 1,024 k-points) on 4 vCPUs (AMD EPYC), summing to 44 s.", "Our DFT code, r²SCAN single point, 4 runs (spin-polarised): from 7 s (12 atoms, 200 k-points, light settings) to 52 s (12 atoms, 500 k-points) on 16 vCPUs, summing to 87 s.", "Our DFT code, r²SCAN relaxation, 3 runs (spin-polarised): from 6 s (6 atoms, 432 k-points, 6 steps) to 19 s (12 atoms, 192 k-points, 4 steps) on 16 vCPUs, summing to 42 s.", "Our DFT code, r²SCAN single point with band energies (6 atoms, 1,024 k-points, bands at 247 k-points, spin-polarised): 15 s on 16 vCPUs (Intel Xeon).", "Our DFT code, r²SCAN single point with density of states (6 atoms, 6×6×6 k-mesh, 12×12×12 k-mesh for the density of states, spin-polarised): 5 s on 16 vCPUs (AMD EPYC).", "Our DFT code, r²SCAN+SOC single point with density of states (6 atoms, 6×6×6 k-mesh, 12×12×12 k-mesh for the density of states): 26 s on 16 vCPUs (Intel Xeon).", "Together these used 50 vCPU-minutes."]}}